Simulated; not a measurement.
{"formula": "Zn2GeSiP4", "space_group": "I-4", "property": "Seebeck coefficient against doping and temperature", "of": {"carriers": "holes"}, "method": {"name": "Boltzmann equation at a constant relaxation time, on HSE06's bands with spin–orbit coupling, as our own script fitted them to its levels and r²SCAN's", "program": "The DFT code and BoltzTraP2 26.3.1"}, "notes": ["Each mass is that of one parabolic band with as many holes and the same conductivity or Seebeck coefficient.", "The values without an axis are for grains of all orientations side by side.", "While one sign of carrier conducts, the coefficient depends on how the relaxation time changes with energy, and not on its length. The second set of values has scattering in proportion to the density of states, which in doped crystals missed measurements by more, nearly always falling short, and sometimes had the wrong sign.", "Doping only moves the Fermi level in the static crystal's bands, which is crude at 10²¹ per cm³. Phonon drag and polarons are left out, and whether the crystal can be so doped or so heated isn't calculated.", "The remaining notes are on the crystal's structure and ground state.", "The gap in r²SCAN is typically 20 to 30% too narrow, by our tests."], "caution": "Some of these results are doubtful; see the notes after them.", "values": {"net_doping_per_cm3": [1e+18, 1e+19, 1e+20, 1e+21], "seebeck_coefficient_microvolt_per_K": {"300 K": [504, 314, 153, 46], "600 K": [628, 431, 244, 90], "900 K": [690, 492, 298, 126]}, "seebeck_coefficient_with_scattering_by_density_of_states_microvolt_per_K": {"300 K": [372, 196, 81, 24], "600 K": [524, 330, 163, 49], "900 K": [602, 405, 220, 72]}, "seebeck_coefficient_by_axis_microvolt_per_K": {"a": {"300 K": [508, 316, 153, 46], "600 K": [629, 432, 244, 90], "900 K": [690, 493, 298, 126]}, "c": {"300 K": [499, 310, 152, 47], "600 K": [627, 430, 243, 90], "900 K": [689, 492, 298, 127]}}, "conductivity_over_relaxation_time_1e18_per_ohm_m_s": {"300 K": [0.059, 0.58, 5.8, 56], "600 K": [0.057, 0.57, 5.7, 53], "900 K": [0.055, 0.55, 5.4, 51]}, "conductivity_over_relaxation_time_by_axis_1e18_per_ohm_m_s": {"a": {"300 K": [0.056, 0.56, 5.6, 55], "600 K": [0.056, 0.56, 5.5, 52], "900 K": [0.054, 0.54, 5.3, 50]}, "c": {"300 K": [0.063, 0.62, 6.1, 58], "600 K": [0.06, 0.6, 5.9, 55], "900 K": [0.057, 0.57, 5.7, 53]}}, "undoped_seebeck_coefficient_microvolt_per_K": {"900 K": 146}, "undoped_seebeck_coefficient_with_scattering_by_density_of_states_microvolt_per_K": {"900 K": -237}, "undoped_seebeck_coefficient_by_axis_microvolt_per_K": {"a": {"900 K": 240}, "c": {"900 K": 1}}, "undoped_conductivity_over_relaxation_time_1e18_per_ohm_m_s": {"900 K": 6.9e-05}, "undoped_conductivity_over_relaxation_time_by_axis_1e18_per_ohm_m_s": {"a": {"900 K": 6.2e-05}, "c": {"900 K": 8.1e-05}}, "undoped_carriers_of_each_sign_per_cm3": {"900 K": 680000000000000.0}, "fermi_level_below_the_valence_band_top_eV": {"300 K": [-0.06, 0.0, 0.08, 0.27], "600 K": [-0.21, -0.09, 0.04, 0.26], "900 K": [-0.39, -0.21, -0.02, 0.24]}, "conductivity_mass_in_electron_masses": {"300 K": [0.48, 0.48, 0.49, 0.51], "600 K": [0.49, 0.49, 0.5, 0.53], "900 K": [0.51, 0.51, 0.52, 0.56]}, "seebeck_mass_in_electron_masses": {"300 K": [1.1, 1.1, 1.3, 1.6], "600 K": [1.4, 1.4, 1.5, 1.6], "900 K": [1.5, 1.5, 1.6, 1.6]}, "highest_power_factor_over_relaxation_time_1e10_W_per_m_K2_s": {"300 K": 17, "600 K": 48, "900 K": 82}, "doping_at_that_power_factor_per_cm3": {"300 K": 4e+20, "600 K": 5e+20, "900 K": 8e+20}, "seebeck_coefficient_at_that_power_factor_microvolt_per_K": {"300 K": 88, "600 K": 131, "900 K": 144}, "with_a_coefficient_of_at_least_100_microvolt_per_K": {"highest_power_factor_over_relaxation_time_1e10_W_per_m_K2_s": {"300 K": 17}, "doping_at_that_power_factor_per_cm3": {"300 K": 3e+20}, "seebeck_coefficient_at_that_power_factor_microvolt_per_K": {"300 K": 100}}, "gap_of_these_bands_eV": 1.87}, "structure": {"cell": {"a": 5.413, "c": 10.595}, "sites": [["Zn", "2a", 0, 0, 0], ["Zn", "2c", 0, 0.5, 0.25], ["Ge", "2b", 0, 0, 0.5], ["Si", "2d", 0, 0.5, 0.75], ["P", "8g", 0.2395, 0.2563, 0.6277]], "relaxed_in": "r²SCAN", "starting_structure": "a calculated one from the Open Quantum Materials Database"}, "ground_state": {"method": "r²SCAN", "program": "dft", "energy_above_hull_meV_per_atom": 0, "magnetic_order": "none"}, "notes_on_the_results": {"notes": ["The bands are r²SCAN's, corrected by a fit to HSE06's own levels at 58 k-points. Near the edges the fit misses a point that is left out of it by about 5 meV, on average.", "The bands have a gap of 1.87 eV, against a gap of 1.38 eV in r²SCAN with spin–orbit coupling.", "Within 0.3 eV of their top, the valence bands have maxima at Γ (one valley), at Γ (one valley, 0.06 eV lower) and at Γ (one valley, 0.12 eV lower).", "The sums count the calculated bands' states within 1.2 eV of the band edges, with BoltzTraP2's limit on the Fermi function's argument (fd._FD_XMAX) set to 60. For the second set, our script finds the mean squared velocity at each energy in bins of 0.005 meV, on up to eight randomly shifted k-meshes.", "BoltzTraP2 interpolated the bands from 470 k-points that symmetry leaves distinct, and misses further points near the edges by about 2 meV. As a check, the sums were repeated with those further points in the interpolation, with other random shifts. That changes the given tables of Seebeck coefficients and conductivities by 3% or less, with a coefficient's size taken as at least 86 μV/K and at most 500.", "The undoped values hang on the gap, and the coefficient above all on the assumption that electrons and holes have the same relaxation time. At 900 K the two sets disagree even in its sign, so the bands alone don't settle it. At 900 K they hold only for a perfect crystal, since a real one's defects can outnumber so few carriers. At 300 and 600 K so few carriers cross the gap that they aren't given.", "The highest power factor is sought among the dopings of 10¹⁷ to 10²¹ per cm³ that give the coefficient the carriers' own sign, and leave the Fermi level within 0.5 eV of the gap. At 300 K its coefficient is under 100 μV/K in size, so the carriers' own conduction of heat would leave a poor thermoelectric."], "on_the_method": {"known_error": "In our only tests with gaps over 1 eV in r²SCAN, on three oxides and TiCoSb, whose gaps reach 2.2 eV, it fell short of all 14 measured coefficients, typically by a third."}}, "run_times": {"this_property": ["r²SCAN+SOC single point with band energies, 7 runs (8 atoms, 75 k-points): from 9 s (bands at 21 k-points) to 28 s (bands at 167 k-points) on 16 vCPUs (AMD EPYC), summing to 1.9 min.", "r²SCAN+SOC single point with band energies (8 atoms, 75 k-points, bands at 11 k-points): 19 s on 4 vCPUs (AMD EPYC).", "Gaussian-process model of a hybrid's correction to the bands, 4 runs: 3 s each on 4 vCPUs (Intel Xeon), summing to 12 s.", "HSE06+SOC single point with band energies, 3 runs (8 atoms, 4×4×4 k-mesh, light settings): from 1.8 min (bands at 13 k-points) to 2.2 min (bands at 18 k-points) on 16 vCPUs (AMD EPYC), summing to 5.9 min.", "BoltzTraP2, band interpolation and Boltzmann transport, 2 runs (8 atoms, 16 bands): 41 s (470 irreducible k-points) and 41 s (506 irreducible k-points) on 4 vCPUs (AMD EPYC).", "BoltzTraP2, band interpolation and search for valleys (8 atoms, 16 bands, 470 irreducible k-points): 35 s on 4 vCPUs (Intel Xeon).", "Together these used 2.3 vCPU-hours."]}}